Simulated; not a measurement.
{"formula": "BiVO4", "space_group": "I4_1/a", "property": "relaxed structure and ground state", "method": {"name": "PBE+U (U = 2.4 eV on V)", "program": "dft", "in_general": "The crystal is relaxed with density functional theory in a plane-wave PAW code, using PBE+U, with spin. That is PBE, a GGA functional, with Dudarev's U of 2.4 eV on V, 2.8 eV on Cr, 3.9 eV on Mn, 3.5 eV on Fe, 3.32 eV on Co, 6.2 eV on Ni, 4.38 eV on Mo and 6.2 eV on W. DFT starts from a learned potential's guess (PET-MAD or PET-OMat) where that lies near the starting structure, and from the starting structure too where the guess goes far. A few collinear magnetic orders are tried wherever a moment survives, and the relaxation keeps the starting symmetry unless such an order, or an order of the orbitals, lowers it. All this is at 0 K, for perfectly ordered crystals, without zero-point energy, spin–orbit coupling or long-range dispersion forces. Each U acts on the metal's d orbitals, made orthogonal to its neighbours' orbitals. The values are those that Wang et al. use (2021, Sci. Rep. 11, 15496), but we refitted V's, Cr's and Fe's to measured enthalpies, since theirs act on other orbitals and are too strong on these. With a U the d electrons can settle in several states, so the DFT code searches for the lowest within the cell. Where its orbitals have less symmetry than the crystal, the atoms are free to follow.", "caveats": ["Spin–orbit coupling, which is left out, may narrow this gap. In our tests on 266 insulators with bismuth, pooled over methods from PBE and r²SCAN to hybrids and G₀W₀, it took 0.45 eV off the gap in the median, and up to 1.7.", "The reference energies of O₂, F₂, Cl₂ and each metal with a U, and most values of U, were fitted to measured formation enthalpies, which may have included this crystal's."]}, "values": {"volume_Å3_per_atom": 13.12, "density_g_per_cm3": 6.84, "formation_energy_eV_per_atom": -2.105, "band_gap_eV": 2.27, "least_direct_gap_eV": 2.31, "magnetic_order": "none"}, "structure": {"origin_choice": 2, "cell": {"a": 5.171, "c": 11.77}, "sites": [["Bi", "4a", 0, 0.25, 0.125], ["V", "4b", 0, 0.25, 0.625], ["O", "16f", 0.1392, -0.0011, 0.2968]], "relaxed_in": "PBE+U (U = 2.4 eV on V)", "starting_structure": "a calculated one from the Materials Project", "before_relaxation": {"space_group": "I4_1/a", "origin_choice": 2, "cell": {"a": 5.122, "c": 11.592}, "sites": [["Bi", "4a", 0, 0.25, 0.125], ["V", "4b", 0, 0.25, 0.625], ["O", "16f", 0.141, 0, 0.2959]]}}, "measured": ["Measured at 295 K, in space group C2/c: a = 7.247 Å, b = 11.697 Å, c = 5.090 Å and β = 134.22° (Sleight et al., Materials Research Bulletin, 1979; COD 9013437). The relaxed volume is 1.8% larger. The relaxed crystal is more symmetric than the measured one: its cell's shape differs by strains of up to 1.1%, and its atoms are displaced by up to 0.10 Å."], "notes_on_the_results": {"notes": ["Relaxed BiVO₄: space group I4_1/a, 12 atoms in the primitive cell, 13.12 Å³ per atom, 6.84 g/cm³", "Neighbours: Bi has 8 O (4 at 2.45 and 4 at 2.51 Å) [BiO₈ triangular dodecahedron]. V has 4 O at 1.74 Å [VO₄ tetrahedron, angles 106 to 116°]. O has 1 V at 1.74 Å and 2 Bi at 2.45 and 2.51 Å. The shortest Bi–V distance is 3.66 Å, Bi–Bi 3.92 Å and V–V 3.92 Å.", "Formation energy: −2.105 eV per atom, from rhombohedral Bi (space group R-3m), V's fitted energy and O₂'s fitted energy.", "Magnetism: no moments survive from a start with parallel spins.", "Occupations of the d shells' natural orbitals, out of 1 for each spin, with U = 2.4 eV on V: V, 0.36, 0.34 × 2, 0.30, 0.28 in both spins.", "Band gap (PBE+U): 2.27 eV, indirect, from a point near k = (0.29, 0.38, 0) to a point near k = (0.09, 0.49, 0). At their nearest, the two edges' k-points lie 0.28 Å⁻¹ apart. The least direct gap is 2.31 eV, at a point near k = (0.1, 0.46, 0). Spin–orbit coupling, which is left out, may narrow this gap. In our tests on 266 insulators with bismuth, pooled over methods from PBE and r²SCAN to hybrids and G₀W₀, it took 0.45 eV off the gap in the median, and up to 1.7. Here k is in the reciprocal axes of the conventional cell."]}, "run_times": {"this_calculation": ["The learned potential PET-OMat, first guess at the structure, which DFT may not use (12 atoms): 10 s on 4 vCPUs (AMD EPYC).", "PBE+U single point, 2 runs (12 atoms): 11 s (75 k-points, spin-polarised) and 15 s (245 k-points) on 4 vCPUs.", "PBE+U relaxation (12 atoms, 75 k-points, 6 steps): 18 s on 4 vCPUs (Intel Xeon).", "PBE+U single point with band energies, 3 runs (12 atoms, 245 k-points): from 15 s (bands at 49 k-points) to 19 s (bands at 81 k-points) on 4 vCPUs (AMD EPYC), summing to 52 s.", "Together these used 7.1 vCPU-minutes."]}}